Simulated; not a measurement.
{"formula": "CaF2", "space_group": "Pnma", "property": "surface energy and band edges", "of": {"face": "(0 0 1)", "termination": "F, with Ca at 0.37 Å beneath it as cut"}, "method": {"name": "r²SCAN on a slab, with HSE06 for the band edges that are marked so", "program": "dft", "known_error": "In our tests on ten faces, ionisation energies were on average 0.4 eV off in HSE06 and 0.8 in r²SCAN, and up to 1.1 and 1.7 too low (MgO), and seven faces' affinities 0.3 and 0.4 eV off on average, and up to 0.9 and 1.2; the surface energy is untested."}, "notes": ["The cut breaks 28.4 Ca–F (2.29 to 2.73 Å) bonds per nm², for the two new faces together.", "The slab is bare and stoichiometric. A learned potential (PET-OMat) chose its cut and starting positions, from which r²SCAN relaxed it, with its middle held. A reconstruction may have been missed.", "The remaining notes are on the crystal's structure and ground state.", "A real form can lie above another if it is made at high pressure or temperature. DFT can also misrank two forms, as r²SCAN puts rutile above anatase, and hcp Co above bcc.", "The gap of a halide in r²SCAN is typically 25 to 35% too narrow, by our tests."], "caution": "Some of these results are doubtful; see the notes after them.", "structure": {"cell": {"a": 5.927, "b": 3.563, "c": 6.972}, "sites": [["Ca", "4c", 0.2492, 0.25, 0.111], ["F", "4c", 0.3573, 0.25, 0.426], ["F", "4c", 0.479, 0.25, 0.8355]], "relaxed_in": "r²SCAN", "starting_structure": "a calculated one from the Materials Project", "slab": {"atoms": 36, "thickness_A": 20.9, "surface_cell": {"a": 3.56, "b": 5.93, "gamma": 90.0}}}, "values": {"surface_energy_J_per_m2": 0.67, "ionisation_energy_eV": 8.04, "electron_affinity_eV": -0.69, "ionisation_energy_hse06_eV": 9.08, "electron_affinity_hse06_eV": -0.94, "tensile_surface_stress_averaged_over_directions_N_per_m": -0.5, "outer_atoms_move_out_from_slab_middle_A": {"F": 0.03}}, "measured": ["Measured on CaF2 (Fm-3m): ionisation energy 11.96 eV (printed as work function, Fermi energy plus half the gap).", "Measured on CaF2 (Fm-3m): ionisation energy 11.96 eV (printed as work function, counted from valence band top).", "Measured on CaF2 (phase not stated): surface energy 0.45 J/m² (78 K).", "Measured on CaF2 (Fm-3m): surface energy 0.45 J/m² (298 K)."], "ground_state": {"method": "r²SCAN", "program": "dft", "energy_above_hull_meV_per_atom": 35, "magnetic_order": "none"}, "notes_on_the_results": {"notes": ["The slab's lowest empty level lies 1.4 eV below the crystal's conduction band. It isn't counted as a state of the face, since it is bound by under 0.7 eV, if at all, and so probably spreads into the vacuum.", "The gap is wider than any in our tests, so the band edges may be off by more than in those.", "The remaining notes are on the crystal's structure and ground state.", "The crystal lies 35 meV per atom above another structure of this formula, a measured one (COD 2300449) in space group Fm-3m."]}, "run_times": {"this_property": ["The learned potential PET-OMat, first guess at the structure, which DFT may not use (12 atoms): 13 s on 4 vCPUs (AMD EPYC).", "The learned potential PET-OMat, screening and relaxations of candidate slabs, 3 runs (at most 128 atoms): from 40 s (1 face) to 5.6 min (13 faces) on 16 vCPUs (AMD EPYC), summing to 7.8 min.", "r²SCAN relaxation in a fixed cell, 6 runs (cell with vacuum): from 6 s (24 atoms, 15 k-points, 6 steps) to 20 s (72 atoms, 9 k-points, 5 steps) on 16 vCPUs (AMD EPYC), summing to 73 s.", "r²SCAN single point, 9 runs: from 5 s (12 atoms, 90 k-points) to 55 s (36 atoms, 24 k-points, cell with vacuum) on 4 vCPUs (AMD EPYC), summing to 2.7 min.", "r²SCAN single point, 3 runs (cell with vacuum): from 13 s (36 atoms, 18 k-points) to 27 s (72 atoms, 12 k-points) on 16 vCPUs (AMD EPYC), summing to 55 s.", "r²SCAN single point with band energies, 3 runs (cell with vacuum): from 25 s (36 atoms, 18 k-points, bands at 28 k-points) to 58 s (72 atoms, 12 k-points, bands at 22 k-points) on 16 vCPUs (AMD EPYC), summing to 2.2 min.", "r²SCAN single point with band energies, 2 runs (12 atoms, bands at 1 k-point): 4 s (32 k-points) and 4 s (54 k-points) on 4 vCPUs (AMD EPYC).", "HSE06 single point (12 atoms, 32 k-points): 5 s on 16 vCPUs (AMD EPYC).", "HSE06 single point, 3 runs (cell with vacuum): from 84 s (24 atoms, 8 k-points) to 9.4 min (48 atoms, 6 k-points) on 16 vCPUs (AMD EPYC), summing to 12 min.", "Together these used 6.8 vCPU-hours.", "These runs were for 3 cuts of its faces together."]}}